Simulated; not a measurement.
{"formula": "SrAuAl3", "space_group": "I4mm", "property": "orbital make-up of the electronic states", "method": {"name": "r²SCAN, with Löwdin's projections of the states", "program": "our DFT code", "known_error": "In our tests on 61 crystals, our DFT code and VASP agreed within 0.05 eV on a centre and 1 point on a share nine times in ten, but another choice of orbitals often changes a share by 10 to 60% of itself, and typically moves a centre by 0.1 eV, or by 0.3 for an early metal's d and 0.7 for a metal's p."}, "notes": ["Our DFT code projects the states on free atoms' orbitals, made orthogonal by Löwdin's method, and our own script averages over energy, so counts and shares are approximate.", "A shell's centre is the mean energy of the middle 80% of its filled states, over all its element's atoms, and its marks are the means around their 10% and 90% points. Its count includes its share of the bonds, so a formally empty shell has one too.", "Energies are from the Fermi level, and states are counted down to −12 eV, or −17 for Al 3p. A shell may have gaps between its marks, so its centre is a mean and needn't be a level. Weight in a distant band can pull a mark far out, and the centre too.", "Densities of states are of both spins, and are converged to about 5%, except beside narrow peaks and in dips. Those at the Fermi level are averaged over about 0.1 eV, so beside a steep edge they take in its tail.", "The rest of the states lies in shells that aren't named, such as most elements' outer s, or in no orbital, as between the atoms. Most metals' empty p shells aren't projected on, so their neighbours' counts and shares take in part of that weight.", "The empty d shell of Sr is projected on for the shares, and not for the counts.", "The d shell of Sr is wide enough to take in part of the neighbours' states, so its weight at the Fermi level can be too high.", "These states are calculated without spin–orbit coupling, which would split Au 5d."], "values": {"filled_shells": {"Au 5d": {"electrons_per_atom": 9.6, "centre_eV": -5.5, "lower_mark_eV": -6.2, "upper_mark_eV": -4.3}, "Al 3p": {"electrons_per_atom": 2.4, "centre_eV": -2.94, "lower_mark_eV": -7.0, "upper_mark_eV": -0.5}}, "states_at_the_fermi_level_per_eV_per_atom": 0.35, "mean_states_per_eV_per_atom_in_ranges_from_the_fermi_level": {"−1.5 to 0 eV": 0.46, "−0.3 to 0 eV": 0.36, "0 to 0.3 eV": 0.37, "0 to 1.5 eV": 0.28}, "shares_at_the_fermi_level_percent": {"Al 3p": 55, "Sr 4d": 23, "Au 5d": 4, "the rest": 18}, "states_at_the_fermi_level_per_eV_per_atom_of_its_element": {"Sr 4d": 0.4, "Au 5d": 0.073, "Al 3p": 0.32}}, "structure": {"cell": {"a": 4.349, "c": 11.316}, "sites": [["Sr", "2a", 0, 0, 0], ["Au", "2a", 0, 0, 0.3804], ["Al", "2a", 0, 0, 0.6086], ["Al", "4b", 0, 0.5, 0.2522]], "relaxed_in": "r²SCAN", "starting_structure": "a calculated one, made by putting other elements into a structure from the Materials Project or the Crystallography Open Database and relaxing it with the learned potential PET-OMat"}, "ground_state": {"method": "r²SCAN", "program": "our DFT code", "energy_above_hull_meV_per_atom": 0, "magnetic_order": "none"}, "notes_on_the_results": {"notes": ["Within 1.5 eV of the Fermi level the density of states, per eV and atom and averaged over about 0.1 eV, is highest (0.61) at −1.15 eV. It stays above half of that from −2.78 to +0.53 eV, which reaches beyond those 1.5 eV. Within 1.5 eV of the Fermi level it is lowest (0.19) at +1.15 eV."]}, "run_times": {"this_property": ["Our DFT code, r²SCAN single point with density of states, 2 runs (5 atoms, 9×9×9 k-mesh, 16×16×16 k-mesh for the density of states): 35 to 43 s each on 4 vCPUs (AMD EPYC).", "Of these, the runs added for the analysis of the shells (methods run: r²SCAN) used 2.3 vCPU-minutes.", "Of these, the runs added for the analysis of the Fermi level (methods run: r²SCAN) used 2.9 vCPU-minutes.", "A calculation may also rest on runs that weren't added for it."]}}